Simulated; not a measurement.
{"formula": "Sr6Se5S", "space_group": "C2/m", "property": "surface energy and band edges", "of": {"face": "(1 0 -1)", "termination": "Sr6Se5S, with Sr6Se5S at 3.10 Å beneath it as cut"}, "method": {"name": "r²SCAN+rVV10 on a slab, with HSE06 for the band edges that are marked so", "program": "dft", "known_error": "In our tests on ten faces, ionisation energies were on average 0.4 eV off in HSE06 and 0.8 in r²SCAN, and up to 1.1 and 1.7 too low (MgO), and seven faces' affinities 0.3 and 0.4 eV off on average, and up to 0.9 and 1.2; the surface energy is untested."}, "notes": ["The cut breaks 8.7 Sr–Se (3.10 to 3.15 Å) and 1.7 Sr–S (3.05 Å) bonds per nm², for the two new faces together.", "The slab is bare and stoichiometric. A learned potential (PET-OMat) chose its cut and starting positions, from which r²SCAN+rVV10 relaxed it, with its middle held. A reconstruction may have been missed.", "The remaining notes are on the crystal's structure and ground state.", "The gap in r²SCAN+rVV10 is typically 20 to 30% too narrow, by our tests."], "structure": {"cell": {"a": 7.6, "b": 13.162, "c": 7.598, "beta": 109.48}, "sites": [["Sr", "4i", 0.2546, 0, 0.7468], ["Sr", "8j", 0.2464, 0.3361, 0.7473], ["Se", "2a", 0, 0, 0], ["Se", "4g", 0, 0.3324, 0], ["Se", "4h", 0, 0.1666, 0.5], ["S", "2d", 0, 0.5, 0.5]], "relaxed_in": "r²SCAN+rVV10", "starting_structure": "a calculated one from the Alexandria database", "slab": {"atoms": 72, "thickness_A": 18.6, "surface_cell": {"a": 8.77, "b": 13.16, "gamma": 90.0}}}, "values": {"surface_energy_J_per_m2": 0.52, "ionisation_energy_eV": 4.79, "electron_affinity_eV": 2.17, "ionisation_energy_hse06_eV": 5.06, "electron_affinity_hse06_eV": 1.96, "gap_at_face_eV": 2.62, "tensile_surface_stress_averaged_over_directions_N_per_m": 0.8, "outer_atoms_move_out_from_slab_middle_A": {"Sr": -0.06, "Se": 0.04, "S": -0.07}}, "ground_state": {"method": "r²SCAN+rVV10", "program": "dft", "energy_above_hull_meV_per_atom": 4, "magnetic_order": "none"}, "run_times": {"this_property": ["The learned potential PET-OMat, first guess at the structure, which DFT may not use (12 atoms): 10 s on 4 vCPUs (AMD EPYC).", "The learned potential PET-OMat, screening and relaxations of candidate slabs, 3 runs (at most 128 atoms): from 28 s (1 face) to 4.5 min (17 faces) on 16 vCPUs (AMD EPYC), summing to 5.7 min.", "r²SCAN+rVV10 relaxation in a fixed cell, 6 runs (cell with vacuum, 4 steps): from 20 s (24 atoms, 9 k-points) to 58 s (72 atoms, 4 k-points) on 16 vCPUs (AMD EPYC), summing to 3.9 min.", "r²SCAN+rVV10 single point, 8 runs (cell with vacuum): from 13 s (24 atoms, 9 k-points) to 63 s (72 atoms, 6 k-points) on 16 vCPUs (AMD EPYC), summing to 4.0 min.", "r²SCAN+rVV10 single point, 4 runs: from 14 s (12 atoms, 48 k-points) to 23 s (24 atoms, 4 k-points, cell with vacuum) on 4 vCPUs (AMD EPYC), summing to 72 s.", "r²SCAN+rVV10 single point with band energies, 3 runs (cell with vacuum): from 43 s (36 atoms, 9 k-points, bands at 20 k-points) to 2.5 min (72 atoms, 6 k-points, bands at 14 k-points) on 16 vCPUs (AMD EPYC), summing to 5.3 min.", "r²SCAN+rVV10 single point with band energies (12 atoms, 3×3×3 k-mesh, bands at 1 k-point): 11 s on 4 vCPUs (AMD EPYC).", "HSE06 single point with band energies, 2 runs (12 atoms, 3×3×3 k-mesh): 26 s (bands at 3 k-points) and 29 s (bands at 1 k-point) on 16 vCPUs (AMD EPYC).", "HSE06 single point, 3 runs (cell with vacuum): from 31 s (24 atoms, 4 k-points) to 67 s (48 atoms, 2 k-points) on 16 vCPUs (AMD EPYC), summing to 2.8 min.", "Together these used 6.1 vCPU-hours.", "These runs were for 3 cuts of its faces together."]}}